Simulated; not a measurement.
{"formula": "C7H4BrF2NO", "space_group": "P2_12_12_1", "property": "orbital make-up of the electronic states", "method": {"name": "r²SCAN+rVV10, with Löwdin's projections of the states", "program": "our DFT code", "known_error": "In our tests on 61 crystals, our DFT code and VASP agreed within 0.05 eV on a centre and 1 point on a share nine times in ten, but another choice of orbitals often changes a share by 10 to 60% of itself, and typically moves a centre by 0.1 eV, or by 0.3 for an early metal's d and 0.7 for a metal's p."}, "notes": ["Our DFT code projects the states on free atoms' orbitals, made orthogonal by Löwdin's method, and our own script averages over energy, so counts and shares are approximate.", "A shell's centre is the mean energy of the middle 80% of its filled states, over all its element's atoms, and its marks are the means around their 10% and 90% points. Its count includes its share of the bonds, so a formally empty shell has one too.", "Energies are from the valence-band top, and states are counted down to −12 eV. A shell may have gaps between its marks, so its centre is a mean and needn't be a level. Weight in a distant band can pull a mark far out, and the centre too.", "The shares of the highest filled and the lowest empty state are means over any states that are degenerate with them. Those within 0.3 eV can differ, since a flatter band nearby can outweigh that state.", "The rest of the states lies in shells that aren't named, such as most elements' outer s, or in no orbital, as between the atoms.", "These states are calculated without spin–orbit coupling, which would split Br 4p.", "The remaining notes are on the crystal's structure and ground state.", "In a crystal of molecules, the gap in r²SCAN+rVV10 was typically 35 to 45% narrower than by G₀W₀ in our tests."], "caution": "Some of these results are doubtful; see the notes after them.", "values": {"filled_shells": {"C 2p": {"electrons_per_atom": 2.5, "centre_eV": -5.27, "lower_mark_eV": -9.8, "upper_mark_eV": -0.6}, "H 1s": {"electrons_per_atom": 0.7, "centre_eV": -6.44, "lower_mark_eV": -10.0, "upper_mark_eV": -2.7}, "O 2p": {"electrons_per_atom": 4.7, "centre_eV": -3.11, "lower_mark_eV": -7.0, "upper_mark_eV": -0.6}, "N 2p": {"electrons_per_atom": 3.8, "centre_eV": -5.69, "lower_mark_eV": -10.4, "upper_mark_eV": -0.8}, "Br 4p": {"electrons_per_atom": 5.0, "centre_eV": -2.16, "lower_mark_eV": -5.3, "upper_mark_eV": -0.7}, "F 2p": {"electrons_per_atom": 5.3, "centre_eV": -5.85, "lower_mark_eV": -9.2, "upper_mark_eV": -3.1}}, "shares_within_0.3_eV_of_the_valence_band_top_percent": {"C 2p": 53, "Br 4p": 19, "N 2p": 14, "O 2p": 8, "F 2p": 4, "H 1s": 1, "the rest": 1}, "shares_within_0.3_eV_of_the_conduction_band_bottom_percent": {"C 2p": 81, "O 2p": 6, "Br 4p": 3, "F 2p": 2, "H 1s": 1, "N 2p": 1, "the rest": 6}, "shares_of_the_highest_filled_state_percent": {"C 2p": 48, "Br 4p": 19, "N 2p": 18, "O 2p": 10, "F 2p": 3, "the rest": 1}, "shares_of_the_lowest_empty_state_percent": {"C 2p": 79, "O 2p": 5, "Br 4p": 5, "F 2p": 2, "the rest": 8}}, "structure": {"cell": {"a": 4.48, "b": 11.005, "c": 14.757}, "sites": [["C", "4a", 0.0367, 0.0902, 0.0704], ["C", "4a", 0.0335, 0.2411, 0.1852], ["C", "4a", 0.0776, 0.6986, 0.3964], ["C", "4a", 0.1416, 0.9278, 0.6967], ["C", "4a", 0.1962, 0.2466, 0.3903], ["C", "4a", 0.2565, 0.0254, 0.1157], ["C", "4a", 0.251, 0.1796, 0.2347], ["H", "4a", 0.0911, 0.2797, 0.6718], ["H", "4a", 0.1574, 0.0595, 0.5901], ["H", "4a", 0.2465, 0.7502, 0.4319], ["H", "4a", 0.1713, 0.7269, 0.9498], ["O", "4a", 0.0773, 0.7394, 0.1062], ["N", "4a", 0.1349, 0.7778, 0.8171], ["Br", "4a", 0.1086, 0.5279, 0.5407], ["F", "4a", 0.0729, 0.4873, 0.7582], ["F", "4a", 0.0689, 0.8469, 0.2827]], "relaxed_in": "r²SCAN+rVV10", "starting_structure": "a measured one from the Crystallography Open Database"}, "ground_state": {"method": "r²SCAN+rVV10", "program": "our DFT code", "energy_above_hull_meV_per_atom": 292, "magnetic_order": "none"}, "notes_on_the_results": {"notes": ["What a shell has below the lowest energy that is counted, as in the 2s bands of N, O and F, is left out, so its count can be short. That limit may run through a band here, so the marks and centres of N 2p may depend on it.", "The remaining notes are on the crystal's structure and ground state.", "Its volume ends 8% smaller than in the measured structure from which it began. The calculation leaves out thermal and zero-point expansion."]}, "run_times": {"this_property": ["Our DFT code, r²SCAN+rVV10 single point with density of states (64 atoms, 54 k-points, 260-point k-mesh for the density of states): 5.1 min on 16 vCPUs (Intel Xeon)."]}}